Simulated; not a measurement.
{"series": "CHNH2* → NH2* + CH*, on the clean faces of conductors", "what_changes": "the face", "about": "These values are gathered from the members' own records, and the series may have further members that aren't given here. A pair of members is compared in the methods that have both. The methods disagree on it if two put it in opposite orders, each by more than any stated margin, and it's otherwise too close to tell if one is within that margin. Signs are counted likewise. A percentage is null where the mean size is within the margin. Agreement between methods doesn't show that they're right.", "quantities": [{"quantity": "the reaction's energy, in eV", "methods_and_checks": ["Plane-wave PAW DFT. rev-vdW-DF2 made the structures and vibrations, from starts that learned potentials proposed, and r²SCAN+rVV10, optB88-vdW and RPBE are single points on those structures. optB88-vdW is close kin to rev-vdW-DF2, so their agreement shows little, and RPBE has no dispersion, so it binds large fragments too weakly. A star marks what is adsorbed. Each fragment is alone in its cell on a clean face, where a film that grows is crowded and rough. Energies are electronic, with no zero-point energy unless they say so. Against 9 binding energies of H, O and small molecules on Ru, Rh and Ir, derived from measurements, the mean absolute error was 0.33 eV (29% of the mean size) in rev-vdW-DF2, 0.49 (43%) in r²SCAN+rVV10, 0.33 (29%) in optB88-vdW and 0.29 (25%) in RPBE. In rev-vdW-DF2, all of them were too strong. RPBE's error is mostly that of NH₃ and two alkanes, which it binds too weakly or not at all. In rev-vdW-DF2, 7 differences between them of over 0.2 eV (0.61 on average) were 25% off, and 100% had the right sign. So rev-vdW-DF2 missed our pass mark (0.2 eV and 25%, with differences under 50% off and 85% right in sign). Trends between faces are barely tested. No measured case had a halogen, a precursor or a large ligand, or was on Mo or a compound."], "members": [{"member": "Al₃Sc(111)", "rev-vdW-DF2": -0.4, "r²SCAN+rVV10": -0.54, "optB88-vdW": -0.52, "RPBE": -0.28}, {"member": "Al₃Ta(110)", "rev-vdW-DF2": -1.07, "r²SCAN+rVV10": -1.11, "optB88-vdW": -1.17, "RPBE": -1.11}, {"member": "Al₃Ti(110)", "rev-vdW-DF2": -1.24, "r²SCAN+rVV10": -1.37, "optB88-vdW": -1.28, "RPBE": -1.19}, {"member": "C49-TiSi₂(021)", "rev-vdW-DF2": -1.59, "r²SCAN+rVV10": -1.84, "optB88-vdW": -1.62, "RPBE": -1.57}, {"member": "C54-TiSi₂(111)", "rev-vdW-DF2": -0.87, "r²SCAN+rVV10": -0.97, "optB88-vdW": -0.86, "RPBE": -0.79}, {"member": "C54-TiSi₂(131)", "rev-vdW-DF2": -0.69, "r²SCAN+rVV10": -0.85, "optB88-vdW": -0.81, "RPBE": -0.68}, {"member": "Co(0001)", "rev-vdW-DF2": -0.5, "r²SCAN+rVV10": -0.35, "optB88-vdW": -0.57, "RPBE": -0.48}, {"member": "CoAl(110)", "rev-vdW-DF2": -0.62, "r²SCAN+rVV10": -0.67, "optB88-vdW": -0.69, "RPBE": -0.58}, {"member": "CoSi(100)", "note": "NH2* has a moment, but r²SCAN+rVV10 would make the whole slab a magnet. So that method ran without spin, and its energy includes rev-vdW-DF2's change with spin, of -0.00 eV.", "rev-vdW-DF2": -0.39, "r²SCAN+rVV10": -0.52, "optB88-vdW": -0.44, "RPBE": -0.33}, {"member": "CoSi₂(110)", "rev-vdW-DF2": -0.76, "r²SCAN+rVV10": -0.98, "optB88-vdW": -0.77, "RPBE": -0.75}, {"member": "CoSi₂(111)", "rev-vdW-DF2": -0.18, "r²SCAN+rVV10": -0.42, "optB88-vdW": -0.15, "RPBE": -0.07}, {"member": "CsCl-type RuSi(110)", "rev-vdW-DF2": 0.05, "r²SCAN+rVV10": 0.0, "optB88-vdW": 0.0, "RPBE": 0.34}, {"member": "Cu(111)", "rev-vdW-DF2": 0.47, "r²SCAN+rVV10": 0.22, "optB88-vdW": 0.48, "RPBE": 0.64}, {"member": "D0₂₃-ZrAl₃(110)", "rev-vdW-DF2": -1.69, "r²SCAN+rVV10": -1.93, "optB88-vdW": -1.76, "RPBE": -1.66}, {"member": "HfN(100)", "rev-vdW-DF2": -0.6, "r²SCAN+rVV10": -0.73, "optB88-vdW": -0.59, "RPBE": -0.49}, {"member": "HfSi(210)", "rev-vdW-DF2": -0.3, "r²SCAN+rVV10": -0.32, "optB88-vdW": -0.37, "RPBE": -0.24}, {"member": "Ir(111)", "rev-vdW-DF2": -0.3, "r²SCAN+rVV10": -0.38, "optB88-vdW": -0.27, "RPBE": -0.25}, {"member": "IrAl(110)", "rev-vdW-DF2": 0.26, "r²SCAN+rVV10": 0.18, "optB88-vdW": 0.28, "RPBE": 0.42}, {"member": "IrSi(011)", "rev-vdW-DF2": 0.06, "r²SCAN+rVV10": 0.05, "optB88-vdW": 0.0, "RPBE": 0.0}, {"member": "MnP-type RhSi(011)", "rev-vdW-DF2": -0.07, "r²SCAN+rVV10": -0.2, "optB88-vdW": -0.04, "RPBE": -0.08}, {"member": "Mo(110)", "rev-vdW-DF2": -1.33, "r²SCAN+rVV10": -1.47, "optB88-vdW": -1.38, "RPBE": -1.33}, {"member": "Mo(111)", "rev-vdW-DF2": -1.27, "r²SCAN+rVV10": -1.41, "optB88-vdW": -1.24, "RPBE": -1.16}, {"member": "Mo(321)", "rev-vdW-DF2": -1.68, "r²SCAN+rVV10": -1.84, "optB88-vdW": -1.64, "RPBE": -1.53}, {"member": "Mo₃Si(110)", "rev-vdW-DF2": -0.39, "r²SCAN+rVV10": -0.41, "optB88-vdW": -0.38, "RPBE": -0.36}, {"member": "Mo₅Si₃(110)", "rev-vdW-DF2": -1.07, "r²SCAN+rVV10": -1.1, "optB88-vdW": -1.1, "RPBE": -0.99}, {"member": "NbSi₂(10-12)", "note": "CHNH2* moves an atom of the slab by 1.05 Å, so it doesn't simply lie on the face as that was cut.", "rev-vdW-DF2": -1.33, "r²SCAN+rVV10": -1.52, "optB88-vdW": -1.33, "RPBE": -1.38}, {"member": "Ni(111)", "rev-vdW-DF2": -0.47, "r²SCAN+rVV10": -0.5, "optB88-vdW": -0.47, "RPBE": -0.42}, {"member": "NiAl(100)", "rev-vdW-DF2": -1.38, "r²SCAN+rVV10": -1.51, "optB88-vdW": -1.44, "RPBE": -1.44}, {"member": "NiAl(110)", "rev-vdW-DF2": -0.44, "r²SCAN+rVV10": -0.47, "optB88-vdW": -0.48, "RPBE": -0.43}, {"member": "NiSi(010)", "rev-vdW-DF2": -0.5, "r²SCAN+rVV10": -0.61, "optB88-vdW": -0.54, "RPBE": -0.48}, {"member": "NiSi(111)", "rev-vdW-DF2": -0.51, "r²SCAN+rVV10": -0.59, "optB88-vdW": -0.57, "RPBE": -0.59}, {"member": "NiSi₂(111)", "rev-vdW-DF2": -0.37, "r²SCAN+rVV10": -0.36, "optB88-vdW": -0.46, "RPBE": -0.37}, {"member": "Ni₂Al₃(10-11)", "rev-vdW-DF2": -2.05, "r²SCAN+rVV10": -2.39, "optB88-vdW": -2.09, "RPBE": -2.01}, {"member": "Pt(111)", "rev-vdW-DF2": -0.07, "r²SCAN+rVV10": -0.18, "optB88-vdW": -0.05, "RPBE": -0.04}, {"member": "PtSi(011)", "note": "CH* moves an atom of the slab by 0.8 Å, so it doesn't simply lie on the face as that was cut.", "rev-vdW-DF2": -0.07, "r²SCAN+rVV10": -0.27, "optB88-vdW": -0.13, "RPBE": -0.05}, {"member": "Rh(111)", "rev-vdW-DF2": -0.42, "r²SCAN+rVV10": -0.53, "optB88-vdW": -0.41, "RPBE": -0.38}, {"member": "RhAl(110)", "rev-vdW-DF2": 0.09, "r²SCAN+rVV10": -0.03, "optB88-vdW": 0.0, "RPBE": 0.36}, {"member": "Ru(0001)", "rev-vdW-DF2": -0.76, "r²SCAN+rVV10": -0.88, "optB88-vdW": -0.75, "RPBE": -0.7}, {"member": "Ru(10-11)", "rev-vdW-DF2": -1.27, "r²SCAN+rVV10": -1.41, "optB88-vdW": -1.24, "RPBE": -1.2}, {"member": "Ru(10-15)", "rev-vdW-DF2": -1.2, "r²SCAN+rVV10": -1.33, "optB88-vdW": -1.14, "RPBE": -1.11}, {"member": "RuAl(100)", "rev-vdW-DF2": -0.75, "r²SCAN+rVV10": -0.67, "optB88-vdW": -0.82, "RPBE": -0.89}, {"member": "RuAl(110)", "rev-vdW-DF2": -0.67, "r²SCAN+rVV10": -0.82, "optB88-vdW": -0.63, "RPBE": -0.64}, {"member": "ScSi(010)", "rev-vdW-DF2": -1.44, "r²SCAN+rVV10": -1.61, "optB88-vdW": -1.52, "RPBE": -1.48}, {"member": "TaSi₂(10-12)", "note": "CHNH2* moves an atom of the slab by 1.07 Å, so it doesn't simply lie on the face as that was cut.", "rev-vdW-DF2": -1.3, "r²SCAN+rVV10": -1.49, "optB88-vdW": -1.3, "RPBE": -1.33}, {"member": "TiN(100)", "rev-vdW-DF2": 0.28, "r²SCAN+rVV10": 0.1, "optB88-vdW": 0.18, "RPBE": 0.14}, {"member": "TiSi(210)", "rev-vdW-DF2": -0.12, "r²SCAN+rVV10": -0.19, "optB88-vdW": -0.18, "RPBE": -0.16}, {"member": "Ti₅Si₃(0001)", "note": "CHNH2* has no spin in r²SCAN+rVV10, which would make the slab a stronger magnet. Its energy includes rev-vdW-DF2's change with spin less the clean slab's, of -0.02 eV. CHNH2* had the program's warning on its electronic state: unconfirmed state. CH* has no spin in r²SCAN+rVV10, which would make the slab a stronger magnet. Its energy includes rev-vdW-DF2's change with spin less the clean slab's, of -0.02 eV. CH* had the program's warning on its electronic state: unconfirmed state. NH2* has no spin in r²SCAN+rVV10, which would make the slab a stronger magnet. Its energy includes rev-vdW-DF2's change with spin less the clean slab's, of -0.04 eV. NH2* had the program's warning on its electronic state: unconfirmed state.", "rev-vdW-DF2": -1.07, "r²SCAN+rVV10": -1.17, "optB88-vdW": -1.11, "RPBE": -0.95}, {"member": "W(110)", "rev-vdW-DF2": -1.54, "r²SCAN+rVV10": -1.7, "optB88-vdW": -1.57, "RPBE": -1.55}, {"member": "ZrSi₂(021)", "rev-vdW-DF2": -1.45, "r²SCAN+rVV10": -1.65, "optB88-vdW": -1.47, "RPBE": -1.44}, {"member": "hexagonal MoSi₂(10-11)", "rev-vdW-DF2": -1.11, "r²SCAN+rVV10": -1.32, "optB88-vdW": -1.13, "RPBE": -1.02}, {"member": "tetragonal MoSi₂(110)", "rev-vdW-DF2": -1.42, "r²SCAN+rVV10": -1.6, "optB88-vdW": -1.46, "RPBE": -1.31}, {"member": "tetragonal MoSi₂(112)", "note": "CHNH2* moves distant atoms of the slab by up to 0.43 Å, so its energy may include a change of the face itself. CH* moves distant atoms of the slab by up to 0.46 Å, so its energy may include a change of the face itself.", "rev-vdW-DF2": -1.38, "r²SCAN+rVV10": -1.57, "optB88-vdW": -1.45, "RPBE": -1.41}, {"member": "tetragonal WSi₂(112)", "note": "CHNH2* moves distant atoms of the slab by up to 0.44 Å, so its energy may include a change of the face itself. CH* moves distant atoms of the slab by up to 0.43 Å, so its energy may include a change of the face itself.", "rev-vdW-DF2": -1.41, "r²SCAN+rVV10": -1.6, "optB88-vdW": -1.47, "RPBE": -1.45}, {"member": "β-Mo₂N(001)", "rev-vdW-DF2": -1.22, "r²SCAN+rVV10": -1.27, "optB88-vdW": -1.21, "RPBE": -1.21}, {"member": "γ-TiAl(110)", "rev-vdW-DF2": -1.34, "r²SCAN+rVV10": -1.46, "optB88-vdW": -1.44, "RPBE": -1.35}, {"member": "δ-Ni₂Si(100)", "rev-vdW-DF2": -0.32, "r²SCAN+rVV10": -0.43, "optB88-vdW": -0.34, "RPBE": -0.2}, {"member": "ε-TaN(10-11)", "rev-vdW-DF2": -1.52, "r²SCAN+rVV10": -1.72, "optB88-vdW": -1.6, "RPBE": -1.52}, {"member": "η₂-CuAl(001)", "rev-vdW-DF2": -0.76, "r²SCAN+rVV10": -0.93, "optB88-vdW": -0.79, "RPBE": -0.76}, {"member": "θ-CuAl₂(001)", "rev-vdW-DF2": -0.83, "r²SCAN+rVV10": -0.98, "optB88-vdW": -0.92, "RPBE": -0.86}, {"member": "θ-CuAl₂(101)", "rev-vdW-DF2": -0.64, "r²SCAN+rVV10": -0.83, "optB88-vdW": -0.69, "RPBE": -0.56}], "agreement": {"margin": 0.05, "all methods but RPBE": {"on_each_member's_sign": {"agree": 55, "disagree": 0, "too_close_to_tell": 5}, "on_each_pair's_order": {"agree": 1596, "disagree": 24, "too_close_to_tell": 150}}, "all methods": {"on_each_member's_sign": {"agree": 54, "disagree": 0, "too_close_to_tell": 6}, "on_each_pair's_order": {"agree": 1574, "disagree": 41, "too_close_to_tell": 155}}, "r²SCAN+rVV10 against rev-vdW-DF2": {"on_each_member's_sign": {"agree": 57, "disagree": 0, "too_close_to_tell": 3}, "on_each_pair's_order": {"agree": 1631, "disagree": 13, "too_close_to_tell": 126}, "mean_difference": -0.125, "mean_absolute_difference_as_percent_of_the_mean_size": 16.2, "mean_absolute_difference_in_changes_between_members_as_percent_of_their_mean_size": 13.5}, "optB88-vdW against rev-vdW-DF2": {"on_each_member's_sign": {"agree": 55, "disagree": 0, "too_close_to_tell": 5}, "on_each_pair's_order": {"agree": 1634, "disagree": 1, "too_close_to_tell": 135}, "mean_difference": -0.033, "mean_absolute_difference_as_percent_of_the_mean_size": 5.6, "mean_absolute_difference_in_changes_between_members_as_percent_of_their_mean_size": 7.7}, "RPBE against rev-vdW-DF2": {"on_each_member's_sign": {"agree": 56, "disagree": 0, "too_close_to_tell": 4}, "on_each_pair's_order": {"agree": 1637, "disagree": 6, "too_close_to_tell": 127}, "mean_difference": 0.037, "mean_absolute_difference_as_percent_of_the_mean_size": 7.8, "mean_absolute_difference_in_changes_between_members_as_percent_of_their_mean_size": 12.9}}}, {"quantity": "the barrier, as the rise from the reactants to the highest of them, the top and the products, in eV", "methods_and_checks": ["Plane-wave PAW DFT. rev-vdW-DF2 made the structures and vibrations, from starts that learned potentials proposed, and r²SCAN+rVV10, optB88-vdW and RPBE are single points on those structures. optB88-vdW is close kin to rev-vdW-DF2, so their agreement shows little, and RPBE has no dispersion, so it binds large fragments too weakly. A star marks what is adsorbed. Each fragment is alone in its cell on a clean face, where a film that grows is crowded and rough. Energies are electronic, with no zero-point energy unless they say so. Against 15 barriers of small molecules on Ru, Rh, Ir and NiAl, derived from measurements (three are those of functionals that match molecular beams, one of them RPBE), the mean absolute error was 0.41 eV (46% of the mean size) in rev-vdW-DF2, 0.50 (55%) in r²SCAN+rVV10, 0.35 (39%) in optB88-vdW and 0.16 (18%) in RPBE. On average rev-vdW-DF2 put the 7 from the gas 0.56 eV (77%) too low, the 5 splittings on the surface 0.29 eV (31%) too low and the 3 recombinations 0.28 eV (22%) too high. In rev-vdW-DF2, 29 differences between them of over 0.2 eV (0.87 on average) were 58% off, and 86% had the right sign. So rev-vdW-DF2 missed our pass mark (0.2 eV and 25%, with differences under 50% off and 85% right in sign). RPBE met it. Trends between faces are barely tested. No measured case had a halogen, a precursor or a large ligand, or was on Mo or a silicide."], "members": [{"member": "Al₃Sc(111)", "rev-vdW-DF2": 1.08, "r²SCAN+rVV10": 1.2, "optB88-vdW": 1.0, "RPBE": 1.09}, {"member": "Al₃Ta(110)", "rev-vdW-DF2": 0.68, "r²SCAN+rVV10": 0.73, "optB88-vdW": 0.63, "RPBE": 0.65}, {"member": "Al₃Ti(110)", "rev-vdW-DF2": 0.57, "r²SCAN+rVV10": 0.61, "optB88-vdW": 0.52, "RPBE": 0.55}, {"member": "C49-TiSi₂(021)", "rev-vdW-DF2": 1.13, "r²SCAN+rVV10": 1.17, "optB88-vdW": 1.09, "RPBE": 1.04}, {"member": "C54-TiSi₂(111)", "rev-vdW-DF2": 1.07, "r²SCAN+rVV10": 1.1, "optB88-vdW": 1.01, "RPBE": 1.13}, {"member": "C54-TiSi₂(131)", "rev-vdW-DF2": 0.78, "r²SCAN+rVV10": 0.83, "optB88-vdW": 0.72, "RPBE": 0.72}, {"member": "Co(0001)", "rev-vdW-DF2": 0.77, "r²SCAN+rVV10": 1.02, "optB88-vdW": 0.73, "RPBE": 0.77}, {"member": "CoAl(110)", "rev-vdW-DF2": 0.55, "r²SCAN+rVV10": 0.7, "optB88-vdW": 0.46, "RPBE": 0.49}, {"member": "CoSi(100)", "note": "NH2* has a moment, but r²SCAN+rVV10 would make the whole slab a magnet. So that method ran without spin, and its energy includes rev-vdW-DF2's change with spin, of -0.00 eV.", "rev-vdW-DF2": 1.35, "r²SCAN+rVV10": 1.39, "optB88-vdW": 1.3, "RPBE": 1.43}, {"member": "CoSi₂(110)", "rev-vdW-DF2": 1.22, "r²SCAN+rVV10": 1.3, "optB88-vdW": 1.13, "RPBE": 1.24}, {"member": "CoSi₂(111)", "rev-vdW-DF2": 0.87, "r²SCAN+rVV10": 0.87, "optB88-vdW": 0.81, "RPBE": 0.83}, {"member": "CsCl-type RuSi(110)", "rev-vdW-DF2": 1.35, "r²SCAN+rVV10": 1.4, "optB88-vdW": 1.27, "RPBE": 1.56}, {"member": "Cu(111)", "rev-vdW-DF2": 1.34, "r²SCAN+rVV10": 1.21, "optB88-vdW": 1.35, "RPBE": 1.52}, {"member": "D0₂₃-ZrAl₃(110)", "rev-vdW-DF2": 0.73, "r²SCAN+rVV10": 0.78, "optB88-vdW": 0.67, "RPBE": 0.71}, {"member": "HfN(100)", "rev-vdW-DF2": 0.87, "r²SCAN+rVV10": 1.02, "optB88-vdW": 0.95, "RPBE": 0.97}, {"member": "HfSi(210)", "rev-vdW-DF2": 0.91, "r²SCAN+rVV10": 0.97, "optB88-vdW": 0.83, "RPBE": 0.85}, {"member": "Ir(111)", "rev-vdW-DF2": 1.09, "r²SCAN+rVV10": 1.14, "optB88-vdW": 1.05, "RPBE": 1.06}, {"member": "IrAl(110)", "rev-vdW-DF2": 1.14, "r²SCAN+rVV10": 1.24, "optB88-vdW": 1.07, "RPBE": 1.18}, {"member": "IrSi(011)", "rev-vdW-DF2": 0.52, "r²SCAN+rVV10": 0.66, "optB88-vdW": 0.43, "RPBE": 0.46}, {"member": "MnP-type RhSi(011)", "rev-vdW-DF2": 0.9, "r²SCAN+rVV10": 0.89, "optB88-vdW": 0.89, "RPBE": 0.99}, {"member": "Mo(110)", "rev-vdW-DF2": 0.63, "r²SCAN+rVV10": 0.65, "optB88-vdW": 0.59, "RPBE": 0.59}, {"member": "Mo(111)", "rev-vdW-DF2": 0.48, "r²SCAN+rVV10": 0.46, "optB88-vdW": 0.47, "RPBE": 0.55}, {"member": "Mo(321)", "rev-vdW-DF2": 0.57, "r²SCAN+rVV10": 0.54, "optB88-vdW": 0.6, "RPBE": 0.61}, {"member": "Mo₃Si(110)", "rev-vdW-DF2": 0.97, "r²SCAN+rVV10": 1.03, "optB88-vdW": 0.98, "RPBE": 0.9}, {"member": "Mo₅Si₃(110)", "rev-vdW-DF2": 0.78, "r²SCAN+rVV10": 0.86, "optB88-vdW": 0.73, "RPBE": 0.87}, {"member": "NbSi₂(10-12)", "note": "CHNH2* moves an atom of the slab by 1.05 Å, so it doesn't simply lie on the face as that was cut.", "rev-vdW-DF2": 0.95, "r²SCAN+rVV10": 0.94, "optB88-vdW": 0.96, "RPBE": 0.89}, {"member": "Ni(111)", "rev-vdW-DF2": 0.83, "r²SCAN+rVV10": 0.88, "optB88-vdW": 0.81, "RPBE": 0.85}, {"member": "NiAl(100)", "rev-vdW-DF2": 0.9, "r²SCAN+rVV10": 0.94, "optB88-vdW": 0.83, "RPBE": 0.89}, {"member": "NiAl(110)", "rev-vdW-DF2": 0.91, "r²SCAN+rVV10": 0.92, "optB88-vdW": 0.92, "RPBE": 0.84}, {"member": "NiSi(010)", "rev-vdW-DF2": 0.97, "r²SCAN+rVV10": 0.99, "optB88-vdW": 0.94, "RPBE": 0.98}, {"member": "NiSi(111)", "rev-vdW-DF2": 0.7, "r²SCAN+rVV10": 0.74, "optB88-vdW": 0.63, "RPBE": 0.68}, {"member": "NiSi₂(111)", "rev-vdW-DF2": 1.11, "r²SCAN+rVV10": 1.19, "optB88-vdW": 1.09, "RPBE": 1.23}, {"member": "Ni₂Al₃(10-11)", "rev-vdW-DF2": 0.85, "r²SCAN+rVV10": 0.79, "optB88-vdW": 0.85, "RPBE": 0.92}, {"member": "Pt(111)", "rev-vdW-DF2": 1.27, "r²SCAN+rVV10": 1.34, "optB88-vdW": 1.23, "RPBE": 1.21}, {"member": "PtSi(011)", "note": "CH* moves an atom of the slab by 0.8 Å, so it doesn't simply lie on the face as that was cut.", "rev-vdW-DF2": 1.2, "r²SCAN+rVV10": 1.18, "optB88-vdW": 1.21, "RPBE": 1.32}, {"member": "Rh(111)", "rev-vdW-DF2": 1.04, "r²SCAN+rVV10": 1.08, "optB88-vdW": 1.02, "RPBE": 1.03}, {"member": "RhAl(110)", "rev-vdW-DF2": 1.0, "r²SCAN+rVV10": 1.01, "optB88-vdW": 0.97, "RPBE": 1.12}, {"member": "Ru(0001)", "rev-vdW-DF2": 0.88, "r²SCAN+rVV10": 0.88, "optB88-vdW": 0.89, "RPBE": 0.88}, {"member": "Ru(10-11)", "rev-vdW-DF2": 0.9, "r²SCAN+rVV10": 0.87, "optB88-vdW": 0.89, "RPBE": 0.96}, {"member": "Ru(10-15)", "rev-vdW-DF2": 0.96, "r²SCAN+rVV10": 1.0, "optB88-vdW": 0.96, "RPBE": 0.94}, {"member": "RuAl(100)", "rev-vdW-DF2": 0.64, "r²SCAN+rVV10": 0.71, "optB88-vdW": 0.6, "RPBE": 0.62}, {"member": "RuAl(110)", "rev-vdW-DF2": 0.44, "r²SCAN+rVV10": 0.42, "optB88-vdW": 0.41, "RPBE": 0.44}, {"member": "ScSi(010)", "rev-vdW-DF2": 0.57, "r²SCAN+rVV10": 0.58, "optB88-vdW": 0.53, "RPBE": 0.53}, {"member": "TaSi₂(10-12)", "note": "CHNH2* moves an atom of the slab by 1.07 Å, so it doesn't simply lie on the face as that was cut.", "rev-vdW-DF2": 0.93, "r²SCAN+rVV10": 0.93, "optB88-vdW": 0.95, "RPBE": 0.87}, {"member": "TiN(100)", "rev-vdW-DF2": 0.97, "r²SCAN+rVV10": 0.96, "optB88-vdW": 0.9, "RPBE": 0.93}, {"member": "TiSi(210)", "rev-vdW-DF2": 1.1, "r²SCAN+rVV10": 1.16, "optB88-vdW": 1.03, "RPBE": 1.05}, {"member": "Ti₅Si₃(0001)", "note": "CHNH2* has no spin in r²SCAN+rVV10, which would make the slab a stronger magnet. Its energy includes rev-vdW-DF2's change with spin less the clean slab's, of -0.02 eV. CHNH2* had the program's warning on its electronic state: unconfirmed state. CH* has no spin in r²SCAN+rVV10, which would make the slab a stronger magnet. Its energy includes rev-vdW-DF2's change with spin less the clean slab's, of -0.02 eV. CH* had the program's warning on its electronic state: unconfirmed state. NH2* has no spin in r²SCAN+rVV10, which would make the slab a stronger magnet. Its energy includes rev-vdW-DF2's change with spin less the clean slab's, of -0.04 eV. NH2* had the program's warning on its electronic state: unconfirmed state. The top has no spin in r²SCAN+rVV10, which would make the slab a stronger magnet. Its energy includes rev-vdW-DF2's change with spin less the clean slab's, of -0.02 eV. The top had the program's warning on its electronic state: unconfirmed state.", "rev-vdW-DF2": 0.72, "r²SCAN+rVV10": 0.74, "optB88-vdW": 0.66, "RPBE": 0.67}, {"member": "W(110)", "rev-vdW-DF2": 0.48, "r²SCAN+rVV10": 0.49, "optB88-vdW": 0.44, "RPBE": 0.45}, {"member": "ZrSi₂(021)", "rev-vdW-DF2": 1.3, "r²SCAN+rVV10": 1.42, "optB88-vdW": 1.3, "RPBE": 1.4}, {"member": "hexagonal MoSi₂(10-11)", "rev-vdW-DF2": 0.7, "r²SCAN+rVV10": 0.75, "optB88-vdW": 0.63, "RPBE": 0.75}, {"member": "tetragonal MoSi₂(110)", "rev-vdW-DF2": 0.51, "r²SCAN+rVV10": 0.55, "optB88-vdW": 0.48, "RPBE": 0.5}, {"member": "tetragonal MoSi₂(112)", "note": "CHNH2* moves distant atoms of the slab by up to 0.43 Å, so its energy may include a change of the face itself. CH* moves distant atoms of the slab by up to 0.46 Å, so its energy may include a change of the face itself. The top moves an atom of the slab by 0.93 Å, so it doesn't simply lie on the face as that was cut.", "rev-vdW-DF2": 0.66, "r²SCAN+rVV10": 0.58, "optB88-vdW": 0.56, "RPBE": 0.78}, {"member": "tetragonal WSi₂(112)", "note": "CHNH2* moves distant atoms of the slab by up to 0.44 Å, so its energy may include a change of the face itself. CH* moves distant atoms of the slab by up to 0.43 Å, so its energy may include a change of the face itself. The top moves distant atoms of the slab by up to 0.41 Å, so its energy may include a change of the face itself.", "rev-vdW-DF2": 0.63, "r²SCAN+rVV10": 0.61, "optB88-vdW": 0.58, "RPBE": 0.67}, {"member": "β-Mo₂N(001)", "rev-vdW-DF2": 0.49, "r²SCAN+rVV10": 0.54, "optB88-vdW": 0.53, "RPBE": 0.47}, {"member": "γ-TiAl(110)", "rev-vdW-DF2": 0.5, "r²SCAN+rVV10": 0.53, "optB88-vdW": 0.45, "RPBE": 0.47}, {"member": "δ-Ni₂Si(100)", "rev-vdW-DF2": 1.4, "r²SCAN+rVV10": 1.49, "optB88-vdW": 1.38, "RPBE": 1.38}, {"member": "ε-TaN(10-11)", "rev-vdW-DF2": 0.41, "r²SCAN+rVV10": 0.43, "optB88-vdW": 0.39, "RPBE": 0.39}, {"member": "η₂-CuAl(001)", "rev-vdW-DF2": 1.02, "r²SCAN+rVV10": 1.06, "optB88-vdW": 0.93, "RPBE": 1.0}, {"member": "θ-CuAl₂(001)", "rev-vdW-DF2": 1.05, "r²SCAN+rVV10": 1.21, "optB88-vdW": 0.96, "RPBE": 1.02}, {"member": "θ-CuAl₂(101)", "rev-vdW-DF2": 1.07, "r²SCAN+rVV10": 0.97, "optB88-vdW": 1.05, "RPBE": 1.08}], "agreement": {"margin": 0.05, "all methods but RPBE": {"on_each_member's_sign": {"agree": 60, "disagree": 0}, "on_each_pair's_order": {"agree": 1399, "disagree": 41, "too_close_to_tell": 330}}, "all methods": {"on_each_member's_sign": {"agree": 60, "disagree": 0}, "on_each_pair's_order": {"agree": 1347, "disagree": 78, "too_close_to_tell": 345}}, "r²SCAN+rVV10 against rev-vdW-DF2": {"on_each_member's_sign": {"agree": 60, "disagree": 0}, "on_each_pair's_order": {"agree": 1468, "disagree": 22, "too_close_to_tell": 280}, "mean_difference": 0.0373, "mean_absolute_difference_as_percent_of_the_mean_size": 6.3, "mean_absolute_difference_in_changes_between_members_as_percent_of_their_mean_size": 22.2}, "optB88-vdW against rev-vdW-DF2": {"on_each_member's_sign": {"agree": 60, "disagree": 0}, "on_each_pair's_order": {"agree": 1495, "disagree": 1, "too_close_to_tell": 274}, "mean_difference": -0.0362, "mean_absolute_difference_as_percent_of_the_mean_size": 5.0, "mean_absolute_difference_in_changes_between_members_as_percent_of_their_mean_size": 13.9}, "RPBE against rev-vdW-DF2": {"on_each_member's_sign": {"agree": 60, "disagree": 0}, "on_each_pair's_order": {"agree": 1481, "disagree": 18, "too_close_to_tell": 271}, "mean_difference": 0.00933, "mean_absolute_difference_as_percent_of_the_mean_size": 5.9, "mean_absolute_difference_in_changes_between_members_as_percent_of_their_mean_size": 23.9}}}]}